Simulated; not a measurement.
{"step": "NH2* + NH* → NH3* + N*", "face": "Mo(110)", "about": "Part of a network of reactions for the thermal atomic layer deposition of Mo on itself. The slab was cut from the crystal at rev-vdW-DF2's lattice (a = 3.149 Å), and is 6.7 Å thick, with its lowest 50% of atoms held. In rev-vdW-DF2's tests of this slab with Cl, CO and an adatom, a finer k-mesh than the energies' moved an energy of adsorption by up to 0.03 eV (1.5%), a wider cell (where the site was the same) by 0.02 eV (0.8%), and more held layers by 0.02 eV (0.9%), where the percentages are of those energies' mean size. ", "method": "Plane-wave PAW DFT in our DFT code. rev-vdW-DF2 made the structures and vibrations, from starts that learned potentials proposed, and r²SCAN+rVV10, optB88-vdW and RPBE are single points on those structures. optB88-vdW is close kin to rev-vdW-DF2, so their agreement shows little, and RPBE has no dispersion, so it binds large fragments too weakly. A star marks what is adsorbed. Each fragment is alone in its cell on a clean face, where a film that grows is crowded and rough. Energies are electronic, with no zero-point energy unless they say so. The slab is Mo64, with its lowest 32 atoms held, in a cell of 1.12 nm² by 22.5 Å, with a dipole correction. Its k-mesh is 2×2 shifted for structures and 3×3 for energies, which are extrapolated from a Gaussian smearing of 0.2 eV. Each energy had a search for lower electronic states. rev-vdW-DF2's also tested for a magnet, and the other methods have spin only where it found one. Wavenumbers are with the slab held still, so by the reduced mass the stretch of a bond to one of its atoms is too low, by up to about half where that atom is much the lighter. Reactants and products are each at their lowest found, and apart, from runs that aren't among those timed here. Atoms count as bonded within 1.22 times the sum of their covalent radii plus 0.1 Å, and hollows of different stacking aren't told apart.", "search": "The learned potential PET-MAD began 18 scans and 40 guesses with the bonds half made, and refined the lowest, which it also tried at 24 other places. Another learned potential climbed from 32 copies of the lowest tops. DFT tried 2 of the lowest paths, and a lower one may exist. Moves between sites and conformers are taken to be faster than the step. One calculator jumped between all these structures, which is the likely cause of any warning on its trajectory's energy.", "known_errors": ["Against 15 barriers of small molecules on Ru, Rh, Ir and NiAl, derived from measurements (three are those of functionals that match molecular beams, one of them RPBE), the mean absolute error was 0.41 eV (46% of the mean size) in rev-vdW-DF2, 0.50 (55%) in r²SCAN+rVV10, 0.35 (39%) in optB88-vdW and 0.16 (18%) in RPBE. On average rev-vdW-DF2 put the 7 from the gas 0.56 eV (77%) too low, the 5 splittings on the surface 0.29 eV (31%) too low and the 3 recombinations 0.28 eV (22%) too high. In rev-vdW-DF2, 29 differences between them of over 0.2 eV (0.87 on average) were 58% off, and 86% had the right sign. So rev-vdW-DF2 missed our pass mark (0.2 eV and 25%, with differences under 50% off and 85% right in sign). RPBE met it. Trends between faces are barely tested. No measured case had a halogen, a precursor or a large ligand, or was on Mo or a silicide.", "A random 162 steps were searched again on PET-MAD alone, about three times as hard and from another seed. In rev-vdW-DF2 its top was over 0.1 eV lower (about 14% of a typical barrier) in 24, and that much higher in 11. Only 10 of the lower ones were converged saddles that lead to the products, and those were at most 0.5 eV lower.", "As a test of the program alone, VASP made r²SCAN+rVV10 single points on the same structures for 1099 steps of smaller fragments without spin. Its barriers differed from our DFT code's by a mean 0.004 eV (0.6% of their mean size), and by at most 0.03."], "outcome": "The top is a saddle that was converged on DFT's forces, with a negative curvature along its mode. DFT relaxations from its two sides gave the structures before and after it. Those could stop at 0.05 eV/Å, so either may be a shelf and no true minimum.", "top_above_the_reactants_eV": {"rev-vdW-DF2": 1.21, "r²SCAN+rVV10": 1.27, "optB88-vdW": 1.23, "RPBE": 1.15, "range": "0.12 eV, 10% of their mean size (0.06 eV without RPBE)"}, "reaction_energy_eV": {"rev-vdW-DF2": 0.63, "r²SCAN+rVV10": 0.65, "optB88-vdW": 0.62, "RPBE": 0.45, "range": "0.20 eV, 34% of their mean size (0.03 eV without RPBE)", "signs": "agree"}, "rates": {"about": "By transition-state theory, at kT/h over the highest in free energy of the top and the two sides, with no tunnelling, diffusion or count of equivalent paths. Where two fragments meet, a constant is per site, and is to be multiplied by both coverages. The adsorbate's atoms vibrate harmonically on a rigid slab, with imaginary modes and those under 50 cm⁻¹ raised to that, which understates the entropy of what is loosely bound.", "°C": [200, 300, 400], "forward": {"rev-vdW-DF2_zero_point_change_to_the_top_eV": -0.13, "rev-vdW-DF2_prefactor_over_the_top_at_300_°C_per_s": "8.5e+12", "log10_rate_constant_per_s": {"rev-vdW-DF2": [1.3, 3.4, 4.8], "r²SCAN+rVV10": [0.7, 2.9, 4.4], "optB88-vdW": [1.2, 3.2, 4.7], "RPBE": [2.0, 3.9, 5.3], "range": [1.3, 1.0, 0.9], "range_without_RPBE": [0.6, 0.5, 0.4]}}, "backward": {"rev-vdW-DF2_zero_point_change_to_the_top_eV": -0.16, "rev-vdW-DF2_prefactor_over_the_top_at_300_°C_per_s": "7.0e+11", "log10_rate_constant_per_s": {"rev-vdW-DF2": [7.3, 8.1, 8.7], "r²SCAN+rVV10": [6.9, 7.8, 8.4], "optB88-vdW": [7.1, 7.9, 8.5], "RPBE": [6.1, 7.1, 7.8], "range": [1.2, 1.0, 0.9], "range_without_RPBE": [0.4, 0.3, 0.3]}}}, "in_rev-vdW-DF2": {"apart": {"NH2*": "N to 2 Mo", "NH*": "N to 3 Mo", "NH3*": "N to 1 Mo", "N*": "N to 3 Mo"}, "along_the_path": {"before": {"eV_against_the_top_on_the_structures_mesh": -1.23, "parting_N4–H5_Å": 1.03, "forming_N1–H5_Å": 3.99, "bonded": "N to 2 Mo; N to 3 Mo"}, "top": {"eV_against_the_top_on_the_structures_mesh": 0.0, "parting_N4–H5_Å": 1.22, "forming_N1–H5_Å": 1.45, "bonded": "N to 1 Mo; N to 3 Mo"}, "after": {"eV_against_the_top_on_the_structures_mesh": -0.75, "parting_N4–H5_Å": 2.22, "forming_N1–H5_Å": 1.03, "bonded": "N to 1 Mo; N to 3 Mo"}}, "at_the_top": {"bonds_to_the_slab_Å": {"N1–Mo(s)": [2.12], "N4–Mo(s)": [2.06, 2.06, 2.07]}, "own_bonds_Å": {"N1–H2": 1.02, "N1–H3": 1.02, "N4–H5": 1.22}, "bader_charge_e": -1.31, "bader_charges_e": {"N1": -1.17, "H2": 0.35, "H3": 0.35, "N4": -1.32, "H5": 0.47}, "work_function_eV": {"clean": 4.84, "with_it": 4.48}, "d_band_centre_of_the_bonded_atoms_when_clean_eV": -0.21, "largest_move_of_a_slab_atom_Å": 0.27, "wavenumbers_cm-1": "1275i 136 218 403 449 452 465 615 633 665 1214 1350 1491 3358 3449", "structure_Å": "N1 0.00 0.00 2.27; H2 -0.28 -0.82 2.83; H3 0.67 0.54 2.82; N4 -1.92 1.36 1.20; H5 -1.15 0.81 1.97; Mo(s) 0.47 -0.34 0.23; Mo(s) -3.34 2.36 0.07; Mo(s) -2.39 -0.27 0.03; Mo(s) -0.55 2.34 0.03"}}, "run_times": ["a search for a fragment's poses with the learned potential PET-MAD (67 atoms): 61 s on 16 vCPUs (AMD EPYC).", "a search for a step's saddles with the learned potential PET-MAD (69 atoms): 518 s on 16 vCPUs (AMD EPYC 9755).", "rev-vdW-DF2 search for a saddle and its ends in our DFT code, with the learned potential PET-MAD choosing the steps (69 atoms): 1,079 s on 16 vCPUs (AMD EPYC 9755).", "rev-vdW-DF2 relaxation of a slab in our DFT code (64 atoms): 29 s on 16 vCPUs (AMD EPYC).", "rev-vdW-DF2 single point on a slab in our DFT code, with a search for lower electronic states, 3 runs (64 to 69 atoms): 19 to 387 s each on 16 vCPUs (AMD EPYC, Intel Xeon 6975P-C).", "r²SCAN+rVV10 single point on a slab in our DFT code, with a search for lower electronic states, 2 runs (64 to 69 atoms): 123 to 281 s each on 16 vCPUs (AMD EPYC, AMD EPYC 9755).", "optB88-vdW single point on a slab in our DFT code, with a search for lower electronic states, 2 runs (64 to 69 atoms): 37 to 111 s each on 16 vCPUs (AMD EPYC, AMD EPYC 9755).", "RPBE single point on a slab in our DFT code, with a search for lower electronic states, 2 runs (64 to 69 atoms): 32 to 67 s each on 16 vCPUs (AMD EPYC, AMD EPYC 9755).", "searches for saddles and their ends with a learned potential, and not DFT (69 atoms): 5 s on one shared H100.", "rev-vdW-DF2 force constants of an adsorbate by finite differences in our DFT code (69 atoms): 665 s on 16 vCPUs (Intel Xeon 6975P-C)."]}